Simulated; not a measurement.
{"formula": "Ba4Pd4In", "space_group": "P4_2/n", "property": "orbital make-up of the electronic states", "method": {"name": "r²SCAN, with Löwdin's projections of the states", "program": "our DFT code", "known_error": "In our tests on 61 crystals, our DFT code and VASP agreed within 0.05 eV on a centre and 1 point on a share nine times in ten, but another choice of orbitals often changes a share by 10 to 60% of itself, and typically moves a centre by 0.1 eV, or by 0.3 for an early metal's d and 0.7 for a metal's p."}, "notes": ["Our DFT code projects the states on free atoms' orbitals, made orthogonal by Löwdin's method, and our own script averages over energy, so counts and shares are approximate.", "A shell's centre is the mean energy of the middle 80% of its filled states, over all its element's atoms, and its marks are the means around their 10% and 90% points. Its count includes its share of the bonds, so a formally empty shell has one too.", "Energies are from the Fermi level, and states are counted down to −12 eV, or −17 for Ba 5p, In 5s and In 5p. A shell may have gaps between its marks, so its centre is a mean and needn't be a level. Weight in a distant band can pull a mark far out, and the centre too.", "Densities of states are of both spins, and are converged to about 5%, except beside narrow peaks and in dips. Those at the Fermi level are averaged over about 0.1 eV, so beside a steep edge they take in its tail.", "The rest of the states lies in shells that aren't named, such as most elements' outer s, or in no orbital, as between the atoms. Most metals' empty p shells aren't projected on, so their neighbours' counts and shares take in part of that weight.", "The empty d shell of Ba is projected on for the shares, and not for the counts.", "The d shell of Ba is wide enough to take in part of the neighbours' states, so its weight at the Fermi level can be too high.", "These states are calculated without spin–orbit coupling, which would split Ba 5p and In 5p."], "values": {"filled_shells": {"Ba 5p": {"electrons_per_atom": 6.0, "centre_eV": -14.1, "lower_mark_eV": -14.5, "upper_mark_eV": -13.9}, "Pd 4d": {"electrons_per_atom": 9.6, "centre_eV": -2.72, "lower_mark_eV": -3.5, "upper_mark_eV": -2.0}, "In 5s": {"electrons_per_atom": 1.5, "centre_eV": -5.48, "lower_mark_eV": -6.3, "upper_mark_eV": -0.9}, "In 5p": {"electrons_per_atom": 2.4, "centre_eV": -2.15, "lower_mark_eV": -4.9, "upper_mark_eV": -0.3}}, "states_at_the_fermi_level_per_eV_per_atom": 0.6, "mean_states_per_eV_per_atom_in_ranges_from_the_fermi_level": {"−1.5 to 0 eV": 0.43, "−0.3 to 0 eV": 0.56, "0 to 0.3 eV": 0.57, "0 to 1.5 eV": 0.78}, "shares_at_the_fermi_level_percent": {"Ba 5d": 48, "In 5p": 14, "Pd 4d": 11, "In 5s": 2, "the rest": 25}, "states_at_the_fermi_level_per_eV_per_atom_of_its_element": {"Ba 5d": 0.65, "Pd 4d": 0.15, "In 5s": 0.1, "In 5p": 0.76}}, "structure": {"origin_choice": 2, "cell": {"a": 9.412, "c": 6.322}, "sites": [["Ba", "8g", 0.0334, 0.6859, 0.1034], ["Pd", "8g", 0.0161, 0.3687, 0.4145], ["In", "2a", 0.25, 0.25, 0.25]], "relaxed_in": "r²SCAN", "starting_structure": "a calculated one from the Alexandria database"}, "ground_state": {"method": "r²SCAN", "program": "our DFT code", "energy_above_hull_meV_per_atom": 89, "magnetic_order": "none"}, "notes_on_the_results": {"notes": ["Within 1.5 eV of the Fermi level the density of states, per eV and atom and averaged over about 0.1 eV, is highest (1.24) at the upper end of that range. Within 1.5 eV of the Fermi level it is lowest (0.24) at −0.80 eV."]}, "run_times": {"this_property": ["Our DFT code, r²SCAN single point with density of states, 2 runs (18 atoms, 96 k-points, 539-point k-mesh for the density of states): 94 s to 2.0 min each on 16 vCPUs (Intel Xeon).", "Of these, the runs added for the analysis of the shells (methods run: r²SCAN) used 25 vCPU-minutes.", "Of these, the runs added for the analysis of the Fermi level (methods run: r²SCAN) used 32 vCPU-minutes.", "A calculation may also rest on runs that weren't added for it."]}}